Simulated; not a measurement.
{"formula": "WSe2", "space_group": "P-6m2", "property": "dielectric response", "method": {"name": "r²SCAN perturbation theory for the field, and r²SCAN+rVV10 finite displacements for the vibrations, at 0 K", "program": "dft", "known_error": "In our tests against measurements, in r²SCAN, electronic permittivities over 5, in transition metals' compounds, were typically 16% too high (12 crystals), and static ones under 20 in those compounds were 13% off (10, mostly measured at room temperature)."}, "notes": ["In our tests on crystals that have gaps under 1.5 eV and no Pb or Bi, the electronic permittivity was up to 40% off.", "The indices and the reflectance, at normal incidence, hold well below the gap and above the vibrations, and the polarisability is by Clausius and Mossotti's relation. A single permittivity is a mean over directions, and the single index and the reflectance follow from the mean electronic permittivity. The principal indices are listed lowest first, and the birefringence is their spread.", "Tensors have x along a and y in the plane of a and b, and a Born tensor is that of the atom at its site's listed position, with a row for each direction of the field.", "The listed frequencies are harmonic, at Γ and transverse, with each degenerate set given once. Stability away from Γ wasn't calculated.", "The values leave out spin–orbit coupling.", "The remaining notes are on the crystal's structure and ground state.", "The gap in r²SCAN+rVV10 is typically 20 to 30% too narrow, by our tests.", "With spin–orbit coupling a gap in r²SCAN+rVV10 is usually too narrow, so it needn't be nearer the real one than the gap without."], "caution": "Some of these results are doubtful; see the notes after them.", "structure": {"cell": {"a": 3.297, "c": 7.185}, "sites": [["W", "1a", 0, 0, 0], ["Se", "2h", "1/3", "2/3", 0.2319]], "relaxed_in": "r²SCAN+rVV10", "starting_structure": "a calculated one from the Alexandria database"}, "values": {"static_permittivity": 10.3, "electronic_permittivity": 10.2, "ionic_permittivity": 0.11, "refractive_index": 3.2, "principal_refractive_indices": [2.105, 3.624, 3.624], "birefringence": 1.52, "reflectance_below_the_gap": 0.274, "electronic_polarisability_Å3_per_formula_unit": 12.2, "static_permittivity_tensor": [[13.3, 0, 0], [0, 13.3, 0], [0, 0, 4.44]], "electronic_permittivity_tensor": [[13.1, 0, 0], [0, 13.1, 0], [0, 0, 4.43]], "born_charges_e": [{"site": "W", "mean": -0.82, "tensor": [[-1.05, 0, 0], [0, -1.05, 0], [0, 0, -0.36]]}, {"site": "Se", "mean": 0.41, "tensor": [[0.52, 0, 0], [0, 0.52, 0], [0, 0, 0.18]]}], "infrared_active_frequencies_cm-1": [248, 309], "permittivity_that_each_adds": [0.1, 0.0], "other_optical_frequencies_cm-1": [174, 253], "highest_polar_longitudinal_frequency_cm-1": 309}, "measured": ["Measured on WSe2 (P63/mmc): highest zone-centre phonon 310 cm⁻¹ (resonant Raman scattering).", "Measured on WSe2 (P63/mmc): refractive index 4.5.", "Measured on WSe2 (P63/mmc): refractive index 4.5 (at 589 nm, only one index listed).", "Measured on WSe2 (layered, uniaxial, P63/mmc): size of the birefringence 1.34 (at 1550 nm, optically negative, spectroscopic ellipsometry).", "Measured on WSe2 (P63/mmc): static permittivity 9 (along c).", "Measured on WSe2 (P63/mmc): static permittivity 16 (in the basal plane)."], "ground_state": {"method": "r²SCAN+rVV10", "program": "dft", "energy_above_hull_meV_per_atom": 27, "magnetic_order": "none"}, "notes_on_the_results": {"notes": ["Of the 0.11 that the ions add to the mean permittivity, 0.10 comes from the vibration at 248 cm⁻¹ (kinetic energy 54% Se and 46% W). The polar vibrations' mean frequency, weighted by what each adds and taken over inverse squares, is 250 cm⁻¹.", "The lowest optical vibration's kinetic energy is 100% Se, and the highest one's 54% Se and 46% W.", "In this method a strain lowers the structure's energy, so it is mechanically unstable, and these values are for it undistorted.", "The remaining notes are on the crystal's structure and ground state.", "The crystal lies 27 meV per atom above another structure of this formula, a measured one (COD 9012193) in space group P6_3/mmc."]}, "run_times": {"this_property": ["r²SCAN+rVV10 finite-difference Γ-point phonons with their ground state (3 atoms, 256 k-points): 43 s on 4 vCPUs (Intel Xeon).", "r²SCAN DFPT permittivity and Born charges with their ground state (3 atoms, 256 k-points, 605-point k-mesh for the density and further k-points of its own for the field's response): 34 s on 4 vCPUs (AMD EPYC).", "Together these used 5.1 vCPU-minutes."]}}